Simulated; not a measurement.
{"formula": "MgPd2ZnAl2", "space_group": "P-3m1", "property": "relaxed structure and formation energy", "method": {"name": "r²SCAN", "program": "dft", "known_error": "On alloys and other crystals with few anions or none in our tests, it missed measured formation enthalpies by 0.05 eV per atom and volumes by 1.5% on average. Its competing phases and elements may have used any of our builds. Put on one zero, their energies agreed within 0.13 meV per atom in nine of ten, but about one magnetic run in fifty ended in another state."}, "notes": ["A learned potential took the relaxation's first steps, and DFT finished it. No distortion of lower symmetry was looked for, except any that an order of spins or orbitals brings, so the crystal may be unstable against one.", "The hull is built from a list of measured and predicted phases of these elements, in the same method. Most of those were relaxed by a learned potential and then loosely by DFT, which in a few left the potential's cell as it was.", "In our tests the cohesive energies of 22 transition metals missed by 0.4 eV per atom on average, and a compound carries its elements' errors in proportion.", "The states at the Fermi level are averaged over about 0.1 eV.", "Our list of phases has no other structure of this formula, so none was compared."], "values": {"formation_energy_eV_per_atom": -0.592, "energy_above_hull_meV_per_atom": 85, "cohesive_energy_eV_per_atom": 3.69, "band_gap_eV": 0.0, "states_at_fermi_level_per_eV_per_atom": 0.21, "unenhanced_sommerfeld_coefficient_mJ_per_K2_per_mol_of_atoms": 0.5, "density_g_per_cm3": 6.64, "volume_Å3_per_atom": 14.86, "magnetic_order": "none", "dimensions_of_bonding": 3, "is_polar": false, "nearest_neighbours_Å": {"Pd–Al": 2.6, "Mg–Zn": 2.7}, "neighbours": {"Mg": "2 Zn at 2.70 Å, 6 Pd at 2.74 Å and 6 Al at 3.05 Å", "Pd": "5 Al (3 at 2.60, 1 at 2.62 and 1 at 2.77 Å), 3 Mg at 2.74 Å and 3 Zn at 3.01 Å", "Zn": "2 Mg at 2.70 Å, 6 Al at 2.71 Å and 6 Pd at 3.01 Å", "Al": "5 Pd (3 at 2.60, 1 at 2.62 and 1 at 2.77 Å), 3 Zn at 2.71 Å and 3 Mg at 3.05 Å"}, "shortest_distances_of_other_pairs_Å": {"Al–Al": 3.2, "Pd–Pd": 3.3}, "lowest_mixture_of_other_formulas": [{"formula": "Pd2Al3", "space_group": "P-3m1", "share_of_atoms": 0.37, "formation_energy_eV_per_atom": -0.804, "structure_is_from": "the Materials Project"}, {"formula": "Mg2PdZn3", "space_group": "R-3m", "share_of_atoms": 0.333, "formation_energy_eV_per_atom": -0.409, "structure_is_from": "Alexandria"}, {"formula": "PdAl", "space_group": "P2_13", "share_of_atoms": 0.185, "formation_energy_eV_per_atom": -0.926, "structure_is_from": "the Materials Project"}, {"formula": "Mg3Pd2Al", "space_group": "Fd-3m", "share_of_atoms": 0.111, "formation_energy_eV_per_atom": -0.647, "structure_is_by_analogy": true}], "energy_above_that_mixture_meV_per_atom": 85}, "structure": {"cell": {"a": 4.369, "c": 5.394}, "sites": [["Mg", "1a", 0, 0, 0], ["Pd", "2d", "1/3", "2/3", 0.1967], ["Zn", "1b", 0, 0, 0.5], ["Al", "2d", "1/3", "2/3", 0.6832]], "relaxed_in": "r²SCAN", "before_relaxation": {"source": "a calculated one from the Alexandria database", "space_group": "P-3m1", "cell": {"a": 4.406, "c": 5.446}, "sites": [["Mg", "1a", 0, 0, 0], ["Pd", "2d", "1/3", "2/3", 0.1998], ["Zn", "1b", 0, 0, 0.5], ["Al", "2d", "1/3", "2/3", 0.6888]]}}, "notes_on_the_results": {"notes": ["The formation energy is relative to hcp Mg, fcc Pd (ferromagnetic in r²SCAN, unlike the real metal; the moments lower that metal by about 10 meV per Pd atom), hcp Zn and fcc Al.", "No lower state came from starting with parallel spins."]}, "run_times": {"relaxation_and_ground_state": ["The learned potential PET-MAD, first guess at the structure, which DFT may not use (6 atoms): 14 s on 4 vCPUs (AMD EPYC).", "r²SCAN single point, 5 runs (6 atoms): from 4 s (448 k-points, light settings) to 10 s (448 k-points, spin-polarised, light settings) on 4 vCPUs (Intel Xeon), summing to 36 s.", "r²SCAN relaxation (6 atoms, 525 k-points, 5 steps): 15 s on 4 vCPUs (Intel Xeon).", "r²SCAN single point with band energies (6 atoms, 486 k-points, bands at 231 k-points): 6 s on 4 vCPUs (AMD EPYC).", "Together these used 4.7 vCPU-minutes."]}}